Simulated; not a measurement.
{"formula": "SrSn3S4", "space_group": "Pm", "property": "electric field gradients and quadrupole couplings", "method": {"name": "r²SCAN+rVV10", "program": "dft", "known_error": "In our tests on 74 crystals, 83 quadrupole couplings of various elements lay typically 10% from the measured ones, and within 25% four times in five, though small ones can be far off."}, "notes": ["The gradients are for atoms at rest. Vzz is the tensor's principal value of largest size. A coupling is the size of eQVzz/h, for the isotope's tabulated quadrupole moment Q (Stone, IAEA, INDC(NDS)-0833, 2021). A site's number counts its element's sites in the structure's order.", "Spin–orbit coupling is left out, which can move the gradients at and beside Sn. In our tests it moved some heavy elements' by next to nothing, and Bi's in Bi₂Se₃ by over half.", "The remaining notes are on the crystal's structure and ground state.", "The gap in r²SCAN+rVV10 is typically 20 to 30% too narrow, by our tests."], "caution": "The crystal's structure or ground state is in some doubt; see the notes after the results.", "structure": {"cell": {"a": 6.173, "b": 4.136, "c": 8.288, "beta": 111.85}, "sites": [["Sr", "1a", 0, 0, 0], ["Sn", "1a", 0.4465, 0, 0.5066], ["Sn", "1b", 0.4094, 0.5, -0.0634], ["Sn", "1b", 0.8704, 0.5, 0.4354], ["S", "1a", 0.116, 0, 0.6371], ["S", "1a", 0.6066, 0, 0.1368], ["S", "1b", 0.1704, 0.5, 0.2889], ["S", "1b", 0.6764, 0.5, 0.776]], "relaxed_in": "r²SCAN+rVV10", "starting_structure": "a calculated one from the Alexandria database"}, "values": {"sites": {"Sr": {"Vzz_1e21_V_per_m2": 2.41, "asymmetry": 0.13, "isotope": "87Sr", "quadrupole_coupling_size_MHz": 17.8, "highest_NQR_line_MHz": 2.96}, "Sn1": {"Vzz_1e21_V_per_m2": -12.4, "asymmetry": 0.11}, "Sn2": {"Vzz_1e21_V_per_m2": -21.8, "asymmetry": 0.19}, "Sn3": {"Vzz_1e21_V_per_m2": -16.5, "asymmetry": 0.11}, "S1": {"Vzz_1e21_V_per_m2": -1.45, "asymmetry": 0.27, "Vzz_axis": "at 57° to its shortest bond (to Sn)", "isotope": "33S", "quadrupole_coupling_size_MHz": 2.44, "highest_NQR_line_MHz": 1.23}, "S2": {"Vzz_1e21_V_per_m2": -8.85, "asymmetry": 0.47, "Vzz_axis": "at 89° to its shortest bond (to Sn)", "isotope": "33S", "quadrupole_coupling_size_MHz": 14.9, "highest_NQR_line_MHz": 7.69}, "S3": {"Vzz_1e21_V_per_m2": 3.18, "asymmetry": 0.26, "Vzz_axis": "towards a neighbouring Sn", "isotope": "33S", "quadrupole_coupling_size_MHz": 5.34, "highest_NQR_line_MHz": 2.7}, "S4": {"Vzz_1e21_V_per_m2": 6.94, "asymmetry": 0.18, "Vzz_axis": "towards a neighbouring Sn", "isotope": "33S", "quadrupole_coupling_size_MHz": 11.6, "highest_NQR_line_MHz": 5.86}}}, "ground_state": {"method": "r²SCAN+rVV10", "program": "dft", "energy_above_hull_meV_per_atom": 39, "magnetic_order": "none"}, "notes_on_the_results": {"notes": ["By Löwdin's projections, S2's p orbital along the axis of Vzz holds 1.72 electrons, and the two across it 1.48 each on average; S3's p orbital along the axis of Vzz holds 1.49 electrons, and the two across it 1.60 each on average; S4's p orbital along the axis of Vzz holds 1.42 electrons, and the two across it 1.63 each on average. These counts move charge from anions to cations, so they compare only between sites with like neighbours, and to about 0.03 electron. In our tests such counts followed large changes of a gradient, but not always those of about 10%.", "The remaining notes are on the crystal's structure and ground state.", "The crystal's relaxation moved far from the starting structure.", "Another structure of this formula, one from OQMD in space group Pm too but with its atoms arranged differently, lies 6 meV per atom below the crystal."]}, "run_times": {"this_property": ["r²SCAN+rVV10 single point with electric field gradients (8 atoms, 210 k-points): 30 s on 4 vCPUs (AMD EPYC).", "r²SCAN+rVV10 single point (8 atoms, 210 k-points): 32 s on 4 vCPUs (AMD EPYC).", "Together these used 4.1 vCPU-minutes."]}}